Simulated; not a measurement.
{"formula": "V(SO4)F", "space_group": "P-1", "property": "band gap and magnetic moments under pressure", "method": {"name": "r²SCAN+U (U = 1 eV on V), from cells of slightly less and more volume with the shape and atoms relaxed, at 0 K", "program": "dft", "known_error": "In our tests of r²SCAN on nine mostly stiff crystals without moments, the gap's dE/d ln V was on average 1.0 eV from the measured one and its dE/dP 7 meV per GPa, though a soft crystal's error per GPa can be many times that, and those tests say nothing of a magnet's slopes."}, "notes": ["The remaining notes are on the crystal's structure and ground state.", "In our tests on oxides, the gap in r²SCAN with a U missed measured ones by 0.5 eV on average, and was about as often too wide as too narrow.", "r²SCAN+U can choose the wrong magnetic order, or give one to a crystal that really has none."], "caution": "Some of these results are doubtful; see the notes after them.", "values": {"gap_slope_with_pressure_meV_per_GPa": 2.0, "gap_slope_with_log_volume_eV": -0.11, "least_direct_gap_slope_with_log_volume_eV": -0.01, "log_moment_slope_with_log_volume": 0.0, "hydrostatic_bulk_modulus_GPa": 54.8}, "structure": {"cell": {"a": 5.151, "b": 5.187, "c": 7.269, "alpha": 108.18, "beta": 109.31, "gamma": 95.24}, "sites": [["V", "1a", 0, 0, 0], ["V", "1b", 0, 0, 0.5], ["S", "2i", 0.3336, 0.6343, 0.2622], ["O", "2i", 0.1314, 0.6699, 0.37], ["O", "2i", 0.2692, 0.761, 0.1022], ["O", "2i", 0.3113, 0.3322, 0.1634], ["O", "2i", 0.3788, 0.2468, 0.582], ["F", "2i", 0.112, 0.9425, 0.7644]], "relaxed_in": "r²SCAN+U (U = 1 eV on V)", "starting_structure": "a guess, made by putting other elements into another crystal's structure, and relaxing or resizing it with learned potentials"}, "ground_state": {"method": "r²SCAN+U", "program": "dft", "energy_above_hull_meV_per_atom": 0, "band_gap_eV": 1.28, "magnetic_order": "ferromagnetic", "kind_of_order_is_decided_in_this_method": false}, "notes_on_the_results": {"notes": ["With 2% less and more volume (steps of 0.02 in ln V), and the shape and atoms relaxed, in the same magnetic order, the pressure changes by +1.13 and −1.06 GPa, which is a bulk modulus of 54.8 GPa. Each 1% of volume changes a by 0.41%, b by 0.36% and c by 0.26%, and the angles too.", "The r²SCAN+U gap changes by +3 meV when squeezed and by −1 meV when stretched, so dE/d ln V is −0.11 eV and dE/dP is 2.0 meV per GPa. The two sides differ, so that slope is rough.", "The least direct gap changes by +1 meV when squeezed and by 0 meV when stretched, so its dE/d ln V is −0.01 eV and its dE/dP is 0.1 meV per GPa.", "The integral of the spin density's size, which is 0.30 μB per atom, changes by −0.01% when squeezed and by +0.01% when stretched, so d ln m/d ln V is 0.00. The net moment doesn't change.", "A slope of under 1 eV in the volume is within the method's error, so even its sign is unsure.", "The remaining notes are on the crystal's structure and ground state.", "The magnetic order is undecided, since the lowest states are too close to rank with confidence.", "The gap depends on the order: in r²SCAN+U and on the same k-points, another state, with opposed spins and no net moment, has a gap that is 0.28 eV wider."]}, "run_times": {"this_property": ["r²SCAN+U relaxation in a fixed cell, 9 runs (14 atoms, 245 k-points, spin-polarised): from 26 s (1 step) to 83 s (6 steps) on 16 vCPUs (AMD EPYC), summing to 9.9 min.", "r²SCAN+U single point with band energies, 3 runs (14 atoms, 245 k-points, bands at 109 k-points, spin-polarised): 23 to 31 s each on 16 vCPUs (AMD EPYC), summing to 83 s.", "Together these used 3.0 vCPU-hours."]}}